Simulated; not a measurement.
{"formula": "Sr2Ca(BO3)2", "space_group": "C2/m", "property": "lattice thermal conductivity", "of": {"temperature_K": 600}, "method": {"name": "the phonons' Boltzmann equation with three-phonon, four-phonon and isotope scattering, and wave-like tunnelling between branches, on forces from r²SCAN", "program": "The DFT code, phono3py 4.13 and FourPhonon 1.3, with our own scripts for the force constants", "known_error": "In our test of r²SCAN near 300 K on 7 crystals with such strongly damped phonons, it was typically a factor of 1.4 from the measured value, and mostly too low."}, "notes": ["The crystal is taken as perfectly ordered, and any mixing of its elements on one kind of site, as in a solid solution, would usually lower the conductivity, and greatly if their masses differ widely.", "The conductivity is a mean over directions, for the perfect lattice as it is at 0 K, whether or not that survives to this temperature.", "The force constants were fitted to the forces in 128 randomly displaced supercells, with Born charges found by perturbation theory with r²SCAN.", "The strongest bonds set the cubic forces' share, which says little of a loosely held atom.", "The carriers' medians are weighted by the heat that each mode carries, and that of the free path needn't be the product of the other two. These medians follow whichever modes still carry the heat, so more scattering can raise them.", "Branches are counted from the lowest at each wavevector.", "The phonons' mesh has 810 wavevectors, and a listed mode's share of the heat is that of all its equivalent wavevectors together. The modes nearest Γ also stand for the longer waves that the mesh misses, so their shares, and those of the lowest frequencies, depend on the mesh. The four-phonon rates are sampled at random, so the lifetime and share of a mode that is scattered mostly that way can be far off.", "Tunnelling between branches is in the conductivity, and is left out of the shares of the heat and of the medians.", "An element's sites are numbered in the order in which the structure lists them.", "Wavevectors q are in the reciprocal axes of the conventional cell.", "The remaining notes are on the crystal's structure and ground state.", "The gap in r²SCAN is typically 20 to 30% too narrow, by our tests."], "caution": "Some of these results are doubtful; see the notes after them.", "values": {"conductivity_W_per_m_K": 1.7, "conductivity_by_axis_W_per_m_K": {"a": 2.1, "b": 1.4, "c": 1.6}, "principal_conductivities_W_per_m_K": [1.4, 1.6, 2.1], "isotopically_pure_conductivity_W_per_m_K": 1.7, "conductivity_in_100_nm_grains_W_per_m_K": 1.5, "conductivity_by_axis_within_one_100_nm_grain_W_per_m_K": {"a": 1.8, "b": 1.4, "c": 1.4}, "frequency_below_which_heat_is_carried_in_100_nm_grains_cm-1": {"50%": 74, "90%": 329}, "percent_of_heat_by_the_lowest_three_branches_in_100_nm_grains": 63, "lattice_thermal_diffusivity_mm2_per_s": 0.59, "isochoric_heat_capacity_MJ_per_m3_K": 2.88, "heat_carriers": {"median_free_path_nm": 6.5, "median_speed_km_per_s": 3.2, "median_lifetime_ps": 1.6, "percent_of_heat_capacity_that_carries_half_the_heat": 0.7}, "frequency_below_which_heat_is_carried_cm-1": {"50%": 67, "90%": 311}, "percent_of_heat_by_frequency_cm-1": {"0 to 50": 34, "50 to 100": 33, "100 to 150": 7, "150 to 200": 6, "200 to 250": 5, "250 to 300": 5, "300 to 350": 3, "350 to 400": 3, "over 400": 5}, "percent_of_heat_by_branch": {"1": 20, "2": 29, "3": 19, "4": 2, "5": 1, "6": 1, "7 to 33": 28}, "modes_that_carry_the_most_heat": [{"branch": 2, "at": "q = (0, 0, 1/9)", "equivalent_wavevectors": 2, "frequency_cm-1": 24, "speed_km_per_s": 4.4, "lifetime_ps": 35, "percent_of_heat": 6.9}, {"branch": 2, "at": "q = (1/5, 0, −1/9)", "equivalent_wavevectors": 2, "frequency_cm-1": 31, "speed_km_per_s": 4.0, "lifetime_ps": 12, "percent_of_heat": 2.4}, {"branch": 3, "at": "q = (1/5, 0, −1/9)", "equivalent_wavevectors": 2, "frequency_cm-1": 51, "speed_km_per_s": 7.0, "lifetime_ps": 4.0, "percent_of_heat": 2.3}, {"branch": 3, "at": "q = (1/5, 0, 0)", "equivalent_wavevectors": 2, "frequency_cm-1": 63, "speed_km_per_s": 7.4, "lifetime_ps": 3.5, "percent_of_heat": 2.2}, {"branch": 3, "at": "q = (0, 0, 1/9)", "equivalent_wavevectors": 2, "frequency_cm-1": 37, "speed_km_per_s": 5.5, "lifetime_ps": 7.1, "percent_of_heat": 2.1}, {"branch": 1, "at": "q = (1/5, 1/9, −1/9)", "equivalent_wavevectors": 4, "frequency_cm-1": 34, "speed_km_per_s": 3.7, "lifetime_ps": 6.7, "percent_of_heat": 1.8}, {"branch": 2, "at": "q = (0, 1/9, 1/9)", "equivalent_wavevectors": 4, "frequency_cm-1": 34, "speed_km_per_s": 3.8, "lifetime_ps": 6.4, "percent_of_heat": 1.7}, {"branch": 2, "at": "q = (0, 0, 2/9)", "equivalent_wavevectors": 2, "frequency_cm-1": 47, "speed_km_per_s": 4.1, "lifetime_ps": 12, "percent_of_heat": 1.5}], "heat_capacity_weighted_anharmonic_linewidth_percent_of_frequency": 6.9, "that_linewidth_without_four_phonon_scattering_percent": 4.4, "cubic_forces_at_classical_thermal_displacements_percent_of_harmonic": 19, "four_phonon_percent_of_heat_carrying_phonons_scattering": 21, "tunnelling_percent_of_conductivity": 30}, "structure": {"cell": {"a": 9.281, "b": 5.287, "c": 6.437, "beta": 119.08}, "sites": [["Sr", "4i", 0.2048, 0, 0.6831], ["Ca", "2a", 0, 0, 0], ["B", "4i", 0.4513, 0, 0.2524], ["O", "4i", 0.2827, 0, 0.1508], ["O", "8j", 0.0387, 0.2752, 0.2984]], "relaxed_in": "r²SCAN", "starting_structure": "a calculated one, made by putting other elements into a structure from the Materials Project or the Crystallography Open Database and relaxing it with the learned potential PET-OMat"}, "ground_state": {"method": "r²SCAN", "program": "dft", "energy_above_hull_meV_per_atom": 4, "magnetic_order": "none"}, "notes_on_the_results": {"notes": ["The direction of the lowest principal value lies along b.", "The conductivity would be 22% higher without four-phonon scattering, and unchanged in the relaxation-time approximation.", "Our own correction for the longest sound waves, which phono3py's mesh samples poorly, gives 10% of the conductivity.", "The grains' walls are taken to scatter every phonon. The conductivity in grains includes 0.51 W/(m K) of tunnelling, which was calculated again with the walls' scattering added to the modes' widths. The values by axis within one grain include tunnelling.", "Tunnelling isn't calculated again for the mean values without four-phonon scattering and with one isotope of each element, but is held at 0.51 W/(m K).", "By the fitted force constants, the lowest optical mode at Γ is 111 cm⁻¹, moving the atoms mostly along b, with 85% of its kinetic energy on Sr and 14% on O (14% on O2); and the lowest mode of the waves that double the cell, at q = (1/2, 1/2, 0), is 64 cm⁻¹, moving the atoms mostly along c, with 61% of its kinetic energy on Sr, 26% on O (21% on O2) and 13% on Ca. A mode can be low because its atoms are heavy, so these shares needn't show which atom is held most loosely.", "At 600 K its phonons are strongly damped. Heat then also shifts their frequencies, which is left out, and can change the value by a third or more.", "A separate calculation of its harmonic spectrum, by frozen waves, found no imaginary mode at its own wavevectors."]}, "run_times": {"this_property": ["Drawing of randomly displaced supercells: 2 s on 4 vCPUs (AMD EPYC).", "r²SCAN single point, 116 runs: from 7 s (33 atoms, 6 k-points) to 27 s (44 atoms, 2×2×2 k-mesh) on 4 vCPUs (AMD EPYC), summing to 27 min.", "r²SCAN single point, 16 runs: from 6 s (55 atoms, 2×2×2 k-mesh) to 11 s (55 atoms, 12 k-points) on 16 vCPUs (AMD EPYC), summing to 2.2 min.", "r²SCAN DFPT permittivity and Born charges with their ground state (11 atoms, 72 k-points, further k-points of its own for the field's response): 13 s on 16 vCPUs (AMD EPYC).", "phono3py and FourPhonon, phonon Boltzmann transport with three-phonon scattering and randomly sampled four-phonon processes, after a fit of force constants to given forces (11 atoms, 810 three-phonon q-points): 6.7 min on 16 vCPUs (AMD EPYC).", "Together these used 4.2 vCPU-hours."]}}